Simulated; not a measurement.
{"series": "La at the interfaces of Cu (fcc)", "what_changes": "the other material or the faces that meet", "about": "These values are gathered from the members' own records, and the series may have further members that aren't given here. A pair of members is compared in the methods that have both. The methods disagree on it if two put it in opposite orders, each by more than any stated margin, and it's otherwise too close to tell if one is within that margin. Signs are counted likewise. A percentage is null where the mean size is within the margin. Agreement between methods doesn't show that they're right.", "quantities": [{"quantity": "segregation energy, in eV: the guest's lowest form at the interface less its lowest in the bulk, so negative where it's bound", "methods_and_checks": ["r²SCAN relaxations, from a learned potential's search, with the other methods as single points on those structures, scaled to their own lattices. They're at 0 K, with one guest in a small periodic cell. In our tests on 6 cases at interfaces, twice the area moved the lowest segregation energy by 0.04 eV on average (8% of the mean size, and at most 0.11 eV), and the change in the work of separation by 0.07 eV on average (8% of the mean size, and at most 0.18 eV). Harder searches on other potentials found a form over 0.05 eV lower, in the bulk or at the interface, in none of 20 random cases, and on the faces in 4 of 20. None of those tests had a compound wire or SiO2. Too few measurements could be compared to pass or fail our segregation energies at interfaces. Against the only one, a loosely measured enthalpy at Al's interface with Al₂O₃, r²SCAN bound the guest too weakly, by 57% of the measured size."], "members": [{"member": "coincidence interface of Cu(111) with N-terminated TiN(111)", "note": "A form that counts at the interface moves three or more of the host's atoms by over 0.6 Å in this narrow cell, so its energy may depend on the coverage. In its lowest form at the interface the two sides have sheared by 0.5 Å, which one atom couldn't do to a wide interface, so its energy depends on the cell's coverage.", "r²SCAN": -1.94, "PBEsol": -2.0, "RPBE": -2.22}, {"member": "coincidence interface of Cu(111) with β-Si3N4(0001)", "r²SCAN": -3.28, "PBEsol": -2.77, "RPBE": -3.24}, {"member": "coincidence interface of Cu(111) with Ru(0001)", "r²SCAN": -1.19, "PBEsol": -1.14, "RPBE": -1.16}, {"member": "coincidence interface of Cu(111) with bcc Ta(110)", "r²SCAN": -0.72, "PBEsol": -0.73, "RPBE": -0.92}], "agreement": {"margin": 0.05, "all methods": {"on_each_member's_sign": {"agree": 4, "disagree": 0}, "on_each_pair's_order": {"agree": 6, "disagree": 0}}, "PBEsol against r²SCAN": {"on_each_member's_sign": {"agree": 4, "disagree": 0}, "on_each_pair's_order": {"agree": 6, "disagree": 0}, "mean_difference": 0.122, "mean_absolute_difference_as_percent_of_the_mean_size": 8.8, "mean_absolute_difference_in_changes_between_members_as_percent_of_their_mean_size": 21.0}, "RPBE against r²SCAN": {"on_each_member's_sign": {"agree": 4, "disagree": 0}, "on_each_pair's_order": {"agree": 6, "disagree": 0}, "mean_difference": -0.103, "mean_absolute_difference_as_percent_of_the_mean_size": 7.7, "mean_absolute_difference_in_changes_between_members_as_percent_of_their_mean_size": 14.1}}}, {"quantity": "change in the ideal work of separation, in eV for each guest, when the interface is parted into two free faces, with the guest on the face of the wire", "methods_and_checks": ["r²SCAN relaxations, from a learned potential's search, with the other methods as single points on those structures, scaled to their own lattices. They're at 0 K, with one guest in a small periodic cell. In our tests on 6 cases at interfaces, twice the area moved the lowest segregation energy by 0.04 eV on average (8% of the mean size, and at most 0.11 eV), and the change in the work of separation by 0.07 eV on average (8% of the mean size, and at most 0.18 eV). Harder searches on other potentials found a form over 0.05 eV lower, in the bulk or at the interface, in none of 20 random cases, and on the faces in 4 of 20. None of those tests had a compound wire or SiO2. This sort missed its lab check, of the sign of a guest's effect on adhesion. With the guest in the lowest form that counted on either face, r²SCAN (in some cases r²SCAN+rVV10) had the right sign in 12 of 13 cases where it lowers a measured adhesion, and in 6 of 11 where it raises one (3 of 11 before we found values on oxides' faces unsound, and stopped counting them). With the guest kept on the wire's face those were 9 of 13 and 9 of 11. Most of the measurements are loose, and a bare face can be far more reactive than a real one."], "members": [{"member": "coincidence interface of Cu(111) with N-terminated TiN(111)", "note": "A form that counts at the interface moves three or more of the host's atoms by over 0.6 Å in this narrow cell, so its energy may depend on the coverage. In its lowest form at the interface the two sides have sheared by 0.5 Å, which one atom couldn't do to a wide interface, so its energy depends on the cell's coverage. ", "r²SCAN": -1.33, "PBEsol": -1.06, "RPBE": -0.21}, {"member": "coincidence interface of Cu(111) with β-Si3N4(0001)", "note": "The clean Cu parts more easily within itself, so this isn't where the joint would break, and its own atoms may also gain by staying on the other face. So its faces are metastable, and the value of a guest that disturbs them is unsure by up to about 0.7 eV. The bare Si3N4 is rough and soft. ", "r²SCAN": -1.2, "PBEsol": -1.53, "RPBE": -0.14}, {"member": "coincidence interface of Cu(111) with Ru(0001)", "note": "The clean Cu parts more easily within itself, so this isn't where the joint would break, and its own atoms may also gain by staying on the other face.", "r²SCAN": -2.08, "PBEsol": -1.91, "RPBE": -1.29}, {"member": "coincidence interface of Cu(111) with bcc Ta(110)", "note": "The clean Cu parts more easily within itself, so this isn't where the joint would break, and its own atoms may also gain by staying on the other face.", "r²SCAN": -2.55, "PBEsol": -2.33, "RPBE": -1.53}], "agreement": {"margin": 0.05, "all methods": {"on_each_member's_sign": {"agree": 4, "disagree": 0}, "on_each_pair's_order": {"agree": 5, "disagree": 1}}, "PBEsol against r²SCAN": {"on_each_member's_sign": {"agree": 4, "disagree": 0}, "on_each_pair's_order": {"agree": 5, "disagree": 1}, "mean_difference": 0.0825, "mean_absolute_difference_as_percent_of_the_mean_size": 13.8, "mean_absolute_difference_in_changes_between_members_as_percent_of_their_mean_size": 38.5}, "RPBE against r²SCAN": {"on_each_member's_sign": {"agree": 4, "disagree": 0}, "on_each_pair's_order": {"agree": 6, "disagree": 0}, "mean_difference": 0.998, "mean_absolute_difference_as_percent_of_the_mean_size": 55.7, "mean_absolute_difference_in_changes_between_members_as_percent_of_their_mean_size": 21.5}}}, {"quantity": "change in the ideal work of separation, in eV for each guest, when the interface is parted into two free faces, with the guest on the face of the other material", "methods_and_checks": ["r²SCAN relaxations, from a learned potential's search, with the other methods as single points on those structures, scaled to their own lattices. They're at 0 K, with one guest in a small periodic cell. In our tests on 6 cases at interfaces, twice the area moved the lowest segregation energy by 0.04 eV on average (8% of the mean size, and at most 0.11 eV), and the change in the work of separation by 0.07 eV on average (8% of the mean size, and at most 0.18 eV). Harder searches on other potentials found a form over 0.05 eV lower, in the bulk or at the interface, in none of 20 random cases, and on the faces in 4 of 20. None of those tests had a compound wire or SiO2. This sort missed its lab check, of the sign of a guest's effect on adhesion. With the guest in the lowest form that counted on either face, r²SCAN (in some cases r²SCAN+rVV10) had the right sign in 12 of 13 cases where it lowers a measured adhesion, and in 6 of 11 where it raises one (3 of 11 before we found values on oxides' faces unsound, and stopped counting them). With the guest kept on the wire's face those were 9 of 13 and 9 of 11. Most of the measurements are loose, and a bare face can be far more reactive than a real one."], "members": [{"member": "coincidence interface of Cu(111) with N-terminated TiN(111)", "note": "A form that counts at the interface moves three or more of the host's atoms by over 0.6 Å in this narrow cell, so its energy may depend on the coverage. In its lowest form at the interface the two sides have sheared by 0.5 Å, which one atom couldn't do to a wide interface, so its energy depends on the cell's coverage. ", "r²SCAN": -5.5, "PBEsol": -5.48, "RPBE": -3.86}, {"member": "coincidence interface of Cu(111) with β-Si3N4(0001)", "note": "The clean Cu parts more easily within itself, so this isn't where the joint would break, and its own atoms may also gain by staying on the other face. So its faces are metastable, and the value of a guest that disturbs them is unsure by up to about 0.7 eV. The bare Si3N4 is rough and soft. ", "r²SCAN": -2.45, "PBEsol": -2.52, "RPBE": -1.27}, {"member": "coincidence interface of Cu(111) with Ru(0001)", "note": "The clean Cu parts more easily within itself, so this isn't where the joint would break, and its own atoms may also gain by staying on the other face.", "r²SCAN": -3.16, "PBEsol": -2.91, "RPBE": -2.39}, {"member": "coincidence interface of Cu(111) with bcc Ta(110)", "note": "The clean Cu parts more easily within itself, so this isn't where the joint would break, and its own atoms may also gain by staying on the other face.", "r²SCAN": -2.3, "PBEsol": -1.89}]}]}